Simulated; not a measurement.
{"material": "amorphous Be₀.₈Ti₀.₂O₁.₂ on 4H-SiC", "family": "amorphous insulators on GaN and silicon carbide", "design": {"channel": "4H-SiC", "host": "Be", "guest": "Ti", "share": 0.2, "nitrogen": 0}, "what": "one periodic stack of amorphous Be₀.₈Ti₀.₂O₁.₂ and 4H-SiC(0001), with two interfaces", "formula": "Be44Ti11C120H24O78Si120", "method": "Quenched from the melt with the learned potential PET-MAD, and partly relaxed in r²SCAN with the channel's inner planes held. The barriers use this stack's line-up, HSE06 edges for the channel, and dielectric-dependent PBE0 edges for the vibrating glass. The channel is two mirrored halves, whose backs are capped with hydrogen and face each other across a gap.", "check_against_measurements": {"summary": "Barriers for holes were compared with 18 photoemission values from three groups, mostly of simple oxides on GaN. A change of insulator within one group's values was 0.63 eV off, against 1.03 eV for predicting no change, but among the metal oxides alone it was hardly better than predicting no change. Barriers for electrons failed the same check (1.6 eV off, no better than no change), and oxynitrides, the interface's own dipole and the other properties are unchecked.", "properties": {"barrier for holes": {"bar": "missed, with an error in a change of 0.63 eV, where 0.5 was allowed and predicting no change gives 1.03", "least_change_taken_as_resolved": "0.65 eV"}}, "failed": {"barrier for electrons": "an error in a change of 1.63 eV, against a bar of 0.50 and 1.60 for predicting no change"}}, "known_limit": "Against 12 measured cases on GaN and SiC, ten of this method's conduction edges were within about 0.8 eV, as often high as low. MgO's was about 3 eV too low, and that of an oxide of Al and Ti 1.5 eV too high. So a change in the barrier for electrons between insulators was no better than predicting none.", "caveats": ["By our own rule, a cell is partly crystallised if its cations' strongest Bragg peak is over half a perfect crystal's. Glassy ones have 0.15 to 0.4 of it, and some lie between.", "The hybrid's gaps of these glasses can miss those of real films by about 2 eV either way. Silica's is 9.9 eV against a measured 8.9 (Afanas'ev and Stesmans, 2000), and MgO's barriers on GaN are 2.3 eV for holes and 0.1 for electrons, against a measured 1.2 and 2.8 (Supardan and colleagues, 2019)."], "quench_ps": 14.4, "partly_crystallised": false, "strongest_bragg_peak_of_the_cations": 0.214, "barriers_ev": {"electrons": 0.295, "holes": 2.695}, "r2scan_gap_at_one_k_point_ev": 0.988, "largest_force_left_ev_angstrom": 0.059, "structure_from_learned_potential": {"lattice_angstrom": [[9.228, 5.328, 0.0], [-9.228, 5.328, 0.0], [0.0, 0.0, 43.571]], "sites_fractional": [["Si", 0.9985, 0.5007, 0.6306], ["Si", 0.1695, 0.8388, 0.6301], ["Si", 0.9922, 0.9997, 0.6313], ["Si", 0.1648, 0.3402, 0.6321], ["Si", 0.3346, 0.6716, 0.6288], ["Si", 0.3337, 0.1709, 0.6298], ["Si", 0.5012, 0.5001, 0.6299], ["Si", 0.6636, 0.8353, 0.6286], ["Si", 0.4976, 0.0024, 0.627], ["Si", 0.6653, 0.3326, 0.6282], ["Si", 0.8331, 0.6677, 0.6289], ["Si", 0.8291, 0.1639, 0.6285], ["C", 0.1659, 0.669, 0.6153], ["C", 0.3327, 0.0049, 0.6139], ["C", 0.1633, 0.1685, 0.6177], ["C", 0.3345, 0.502, 0.6157], ["C", 0.4999, 0.8365, 0.6137], ["C", 0.4994, 0.3352, 0.6143], ["C", 0.6646, 0.6682, 0.6151], ["C", 0.8307, 0.9988, 0.6143], ["C", 0.666, 0.1678, 0.6135], ["C", 0.8324, 0.5, 0.6149], ["C", 0.0006, 0.8373, 0.6158], ["C", 0.997, 0.3326, 0.6153], ["Si", 0.1663, 0.6669, 0.5718], ["Si", 0.333, 0.0009, 0.571], ["Si", 0.1657, 0.1669, 0.5726], ["Si", 0.3334, 0.5, 0.5719], ["Si", 0.4999, 0.8337, 0.5708], ["Si", 0.4997, 0.3336, 0.5712], ["Si", 0.6658, 0.6667, 0.5715], ["Si", 0.8332, 0.9997, 0.5711], ["Si", 0.6668, 0.1671, 0.5707], ["Si", 0.8335, 0.4998, 0.5715], ["Si", 0.0005, 0.8345, 0.572], ["Si", 0.9997, 0.3333, 0.5719], ["C", 0.1667, 0.5, 0.5568], ["C", 0.3333, 0.8333, 0.5568], ["C", 0.1667, 1.0, 0.5568], ["C", 0.3333, 0.3333, 0.5568], ["C", 0.5, 0.6667, 0.5568], ["C", 0.5, 0.1667, 0.5568], ["C", 0.6667, 0.5, 0.5568], ["C", 0.8333, 0.8333, 0.5568], ["C", 0.6667, 1.0, 0.5568], ["C", 0.8333, 0.3333, 0.5568], ["C", 0.0, 0.6667, 0.5568], ["C", 0.0, 0.1667, 0.5568], ["Si", 0.1667, 0.5, 0.5134], ["Si", 0.3333, 0.8333, 0.5134], ["Si", 0.1667, 1.0, 0.5134], ["Si", 0.3333, 0.3333, 0.5134], ["Si", 0.5, 0.6667, 0.5134], ["Si", 0.5, 0.1667, 0.5134], ["Si", 0.6667, 0.5, 0.5134], ["Si", 0.8333, 0.8333, 0.5134], ["Si", 0.6667, 1.0, 0.5134], ["Si", 0.8333, 0.3333, 0.5134], ["Si", 0.0, 0.6667, 0.5134], ["Si", 0.0, 0.1667, 0.5134], ["C", 0.1667, 0.6667, 0.4989], ["C", 0.3333, 0.0, 0.4989], ["C", 0.1667, 0.1667, 0.4989], ["C", 0.3333, 0.5, 0.4989], ["C", 0.5, 0.8333, 0.4989], ["C", 0.5, 0.3333, 0.4989], ["C", 0.6667, 0.6667, 0.4989], ["C", 0.8333, 0.0, 0.4989], ["C", 0.6667, 0.1667, 0.4989], ["C", 0.8333, 0.5, 0.4989], ["C", 0.0, 0.8333, 0.4989], ["C", 0.0, 0.3333, 0.4989], ["Si", 0.1667, 0.6667, 0.4556], ["Si", 0.3333, 0.0, 0.4556], ["Si", 0.1667, 0.1667, 0.4556], ["Si", 0.3333, 0.5, 0.4556], ["Si", 0.5, 0.8333, 0.4556], ["Si", 0.5, 0.3333, 0.4556], ["Si", 0.6667, 0.6667, 0.4556], ["Si", 0.8333, 0.0, 0.4556], ["Si", 0.6667, 0.1667, 0.4556], ["Si", 0.8333, 0.5, 0.4556], ["Si", 0.0, 0.8333, 0.4556], ["Si", 0.0, 0.3333, 0.4556], ["C", 1.0, 0.5, 0.4413], ["C", 0.1667, 0.8333, 0.4413], ["C", 0.0, 0.0, 0.4413], ["C", 0.1667, 0.3333, 0.4413], ["C", 0.3333, 0.6667, 0.4413], ["C", 0.3333, 0.1667, 0.4413], ["C", 0.5, 0.5, 0.4413], ["C", 0.6667, 0.8333, 0.4413], ["C", 0.5, 1.0, 0.4413], ["C", 0.6667, 0.3333, 0.4413], ["C", 0.8333, 0.6667, 0.4413], ["C", 0.8333, 0.1667, 0.4413], ["Si", 1.0, 0.5, 0.3978], ["Si", 0.1667, 0.8333, 0.3978], ["Si", 0.0, 0.0, 0.3978], ["Si", 0.1667, 0.3333, 0.3978], ["Si", 0.3333, 0.6667, 0.3978], ["Si", 0.3333, 0.1667, 0.3978], ["Si", 0.5, 0.5, 0.3978], ["Si", 0.6667, 0.8333, 0.3978], ["Si", 0.5, 1.0, 0.3978], ["Si", 0.6667, 0.3333, 0.3978], ["Si", 0.8333, 0.6667, 0.3978], ["Si", 0.8333, 0.1667, 0.3978], ["C", 0.1667, 0.6667, 0.3833], ["C", 0.3333, 0.0, 0.3833], ["C", 0.1667, 0.1667, 0.3833], ["C", 0.3333, 0.5, 0.3833], ["C", 0.5, 0.8333, 0.3833], ["C", 0.5, 0.3333, 0.3833], ["C", 0.6667, 0.6667, 0.3833], ["C", 0.8333, 0.0, 0.3833], ["C", 0.6667, 0.1667, 0.3833], ["C", 0.8333, 0.5, 0.3833], ["C", 0.0, 0.8333, 0.3833], ["C", 0.0, 0.3333, 0.3833], ["H", 0.1667, 0.6667, 0.3588], ["H", 0.3333, 0.0, 0.3588], ["H", 0.1667, 0.1667, 0.3588], ["H", 0.3333, 0.5, 0.3588], ["H", 0.5, 0.8333, 0.3588], ["H", 0.5, 0.3333, 0.3588], ["H", 0.6667, 0.6667, 0.3588], ["H", 0.8333, 0.0, 0.3588], ["H", 0.6667, 0.1667, 0.3588], ["H", 0.8333, 0.5, 0.3588], ["H", 0.0, 0.8333, 0.3588], ["H", 0.0, 0.3333, 0.3588], ["Si", 0.9895, 0.4985, 0.9994], ["Si", 0.1658, 0.8413, 0.0007], ["Si", 0.9952, 0.9971, 0.9989], ["Si", 0.1648, 0.3387, 0.9998], ["Si", 0.3287, 0.6683, 0.0007], ["Si", 0.3352, 0.1706, 0.0004], ["Si", 0.4981, 0.5029, 0.0006], ["Si", 0.667, 0.8338, 0.9988], ["Si", 0.4922, 0.0011, 0.9978], ["Si", 0.6616, 0.3356, 0.0018], ["Si", 0.8268, 0.6655, 0.0023], ["Si", 0.8307, 0.1627, 0.0008], ["C", 0.1601, 0.6678, 0.0135], ["C", 0.3315, 0.0032, 0.0157], ["C", 0.1631, 0.1671, 0.0124], ["C", 0.3318, 0.5023, 0.0149], ["C", 0.4998, 0.8362, 0.0127], ["C", 0.4968, 0.3365, 0.0158], ["C", 0.6626, 0.6686, 0.0152], ["C", 0.8315, 0.9981, 0.0148], ["C", 0.664, 0.1667, 0.013], ["C", 0.8287, 0.5005, 0.0161], ["C", 0.9956, 0.8333, 0.0147], ["C", 0.9955, 0.3339, 0.0138], ["Si", 0.1652, 0.6668, 0.0574], ["Si", 0.3334, 0.0006, 0.0581], ["Si", 0.1658, 0.1664, 0.057], ["Si", 0.3333, 0.5003, 0.0579], ["Si", 0.5004, 0.8342, 0.0569], ["Si", 0.4993, 0.3338, 0.0584], ["Si", 0.6656, 0.6671, 0.0582], ["Si", 0.833, 0.9991, 0.0579], ["Si", 0.6659, 0.1662, 0.0573], ["Si", 0.8329, 0.5001, 0.0585], ["Si", 0.9995, 0.8337, 0.058], ["Si", 0.9992, 0.3336, 0.0576], ["C", 0.1667, 0.5, 0.0721], ["C", 0.3333, 0.8333, 0.0721], ["C", 0.1667, 1.0, 0.0721], ["C", 0.3333, 0.3333, 0.0721], ["C", 0.5, 0.6667, 0.0721], ["C", 0.5, 0.1667, 0.0721], ["C", 0.6667, 0.5, 0.0721], ["C", 0.8333, 0.8333, 0.0721], ["C", 0.6667, 1.0, 0.0721], ["C", 0.8333, 0.3333, 0.0721], ["C", 0.0, 0.6667, 0.0721], ["C", 0.0, 0.1667, 0.0721], ["Si", 0.1667, 0.5, 0.1156], ["Si", 0.3333, 0.8333, 0.1156], ["Si", 0.1667, 1.0, 0.1156], ["Si", 0.3333, 0.3333, 0.1156], ["Si", 0.5, 0.6667, 0.1156], ["Si", 0.5, 0.1667, 0.1156], ["Si", 0.6667, 0.5, 0.1156], ["Si", 0.8333, 0.8333, 0.1156], ["Si", 0.6667, 1.0, 0.1156], ["Si", 0.8333, 0.3333, 0.1156], ["Si", 0.0, 0.6667, 0.1156], ["Si", 0.0, 0.1667, 0.1156], ["C", 0.1667, 0.6667, 0.1301], ["C", 0.3333, 0.0, 0.1301], ["C", 0.1667, 0.1667, 0.1301], ["C", 0.3333, 0.5, 0.1301], ["C", 0.5, 0.8333, 0.1301], ["C", 0.5, 0.3333, 0.1301], ["C", 0.6667, 0.6667, 0.1301], ["C", 0.8333, 0.0, 0.1301], ["C", 0.6667, 0.1667, 0.1301], ["C", 0.8333, 0.5, 0.1301], ["C", 0.0, 0.8333, 0.1301], ["C", 0.0, 0.3333, 0.1301], ["Si", 0.1667, 0.6667, 0.1734], ["Si", 0.3333, 0.0, 0.1734], ["Si", 0.1667, 0.1667, 0.1734], ["Si", 0.3333, 0.5, 0.1734], ["Si", 0.5, 0.8333, 0.1734], ["Si", 0.5, 0.3333, 0.1734], ["Si", 0.6667, 0.6667, 0.1734], ["Si", 0.8333, 0.0, 0.1734], ["Si", 0.6667, 0.1667, 0.1734], ["Si", 0.8333, 0.5, 0.1734], ["Si", 0.0, 0.8333, 0.1734], ["Si", 0.0, 0.3333, 0.1734], ["C", 1.0, 0.5, 0.1877], ["C", 0.1667, 0.8333, 0.1877], ["C", 0.0, 0.0, 0.1877], ["C", 0.1667, 0.3333, 0.1877], ["C", 0.3333, 0.6667, 0.1877], ["C", 0.3333, 0.1667, 0.1877], ["C", 0.5, 0.5, 0.1877], ["C", 0.6667, 0.8333, 0.1877], ["C", 0.5, 1.0, 0.1877], ["C", 0.6667, 0.3333, 0.1877], ["C", 0.8333, 0.6667, 0.1877], ["C", 0.8333, 0.1667, 0.1877], ["Si", 1.0, 0.5, 0.2311], ["Si", 0.1667, 0.8333, 0.2311], ["Si", 0.0, 0.0, 0.2311], ["Si", 0.1667, 0.3333, 0.2311], ["Si", 0.3333, 0.6667, 0.2311], ["Si", 0.3333, 0.1667, 0.2311], ["Si", 0.5, 0.5, 0.2311], ["Si", 0.6667, 0.8333, 0.2311], ["Si", 0.5, 1.0, 0.2311], ["Si", 0.6667, 0.3333, 0.2311], ["Si", 0.8333, 0.6667, 0.2311], ["Si", 0.8333, 0.1667, 0.2311], ["C", 0.1667, 0.6667, 0.2456], ["C", 0.3333, 0.0, 0.2456], ["C", 0.1667, 0.1667, 0.2456], ["C", 0.3333, 0.5, 0.2456], ["C", 0.5, 0.8333, 0.2456], ["C", 0.5, 0.3333, 0.2456], ["C", 0.6667, 0.6667, 0.2456], ["C", 0.8333, 0.0, 0.2456], ["C", 0.6667, 0.1667, 0.2456], ["C", 0.8333, 0.5, 0.2456], ["C", 0.0, 0.8333, 0.2456], ["C", 0.0, 0.3333, 0.2456], ["H", 0.1667, 0.6667, 0.2702], ["H", 0.3333, 0.0, 0.2702], ["H", 0.1667, 0.1667, 0.2702], ["H", 0.3333, 0.5, 0.2702], ["H", 0.5, 0.8333, 0.2702], ["H", 0.5, 0.3333, 0.2702], ["H", 0.6667, 0.6667, 0.2702], ["H", 0.8333, 0.0, 0.2702], ["H", 0.6667, 0.1667, 0.2702], ["H", 0.8333, 0.5, 0.2702], ["H", 0.0, 0.8333, 0.2702], ["H", 0.0, 0.3333, 0.2702], ["O", 0.8145, 0.4902, 0.916], ["Be", 0.9466, 0.0271, 0.8635], ["O", 0.1672, 0.547, 0.716], ["O", 0.6899, 0.826, 0.9607], ["O", 0.9593, 0.8288, 0.7141], ["O", 0.9803, 0.9735, 0.9604], ["Ti", 0.8352, 0.0152, 0.9338], ["O", 0.8106, 0.6513, 0.9643], ["Ti", 0.0474, 0.2992, 0.8889], ["O", 0.6977, 0.5905, 0.7163], ["O", 0.3108, 0.658, 0.9638], ["O", 0.7944, 0.1319, 0.6658], ["Be", 0.0369, 0.5454, 0.7329], ["O", 0.6456, 0.2269, 0.8902], ["Be", 0.6623, 0.021, 0.7266], ["O", 0.2501, 0.3707, 0.9069], ["O", 0.5776, 0.2757, 0.8342], ["Be", 0.4025, 0.7399, 0.8866], ["O", 0.8312, 0.6606, 0.8661], ["Be", 0.6694, 0.9489, 0.8714], ["Be", 0.8074, 0.6725, 0.7976], ["Ti", 0.1456, 0.4373, 0.7694], ["O", 0.6972, 0.0075, 0.9069], ["Be", 0.5139, 0.3297, 0.6795], ["O", 0.9944, 0.7837, 0.916], ["Be", 0.827, 0.3319, 0.7689], ["O", 0.683, 0.6567, 0.9116], ["Be", 0.137, 0.5854, 0.8768], ["Be", 0.8396, 0.7003, 0.6971], ["Be", 0.0349, 0.9776, 0.699], ["O", 0.6484, 0.0665, 0.8456], ["Be", 0.499, 0.7471, 0.682], ["Be", 0.6716, 0.6686, 0.9475], ["O", 0.0194, 0.0691, 0.7701], ["O", 0.4438, 0.1363, 0.7754], ["Be", 0.5603, 0.5771, 0.6984], ["O", 0.1656, 0.3673, 0.6686], ["Ti", 0.171, 0.8564, 0.8935], ["O", 0.4143, 0.3677, 0.8089], ["O", 0.8247, 0.0596, 0.8], ["O", 0.0967, 0.5073, 0.9116], ["Be", 0.1239, 0.4744, 0.6825], ["O", 0.4826, 0.658, 0.7126], ["O", 0.0494, 0.0743, 0.8354], ["Ti", 0.4602, 0.4888, 0.9012], ["O", 0.5303, 0.9671, 0.7484], ["O", 0.234, 0.3264, 0.7563], ["Be", 0.423, 0.2411, 0.8229], ["O", 0.3505, 0.0315, 0.7126], ["O", 0.1662, 0.4636, 0.8599], ["Be", 0.836, 0.6513, 0.903], ["O", 0.1002, 0.8682, 0.8563], ["O", 0.5061, 0.5262, 0.8633], ["Be", 0.974, 0.6956, 0.8453], ["Be", 0.6599, 0.3626, 0.9047], ["O", 0.6057, 0.8104, 0.7745], ["O", 0.9545, 0.6938, 0.8098], ["Be", 0.3241, 0.609, 0.7257], ["O", 0.6447, 0.3061, 0.666], ["O", 0.9206, 0.2439, 0.8531], ["O", 0.008, 0.4995, 0.6675], ["Be", 0.611, 0.1867, 0.8568], ["O", 0.4846, 0.3083, 0.7182], ["Be", 0.7364, 0.1696, 0.9039], ["O", 0.657, 0.8407, 0.6677], ["Be", 0.3662, 0.3818, 0.777], ["O", 0.1067, 0.5619, 0.7974], ["O", 0.1958, 0.8668, 0.6667], ["O", 0.4354, 0.9104, 0.8061], ["O", 0.9479, 0.4866, 0.9625], ["Ti", 0.6891, 0.7012, 0.8588], ["O", 0.1695, 0.8788, 0.964], ["Be", 0.5666, 0.5115, 0.8025], ["O", 0.1671, 0.3629, 0.9631], ["O", 0.0083, 0.5684, 0.8558], ["Ti", 0.2469, 0.5157, 0.9347], ["Be", 0.5024, 0.3375, 0.9504], ["Be", 0.6584, 0.1603, 0.6771], ["Be", 0.0277, 0.6442, 0.7867], ["Be", 0.8061, 0.996, 0.6826], ["O", 0.0805, 0.3153, 0.8026], ["O", 0.2595, 0.7454, 0.8852], ["O", 0.9561, 0.9959, 0.6693], ["O", 0.7, 0.3261, 0.7506], ["O", 0.5199, 0.3601, 0.9147], ["O", 0.5134, 0.5064, 0.9624], ["Be", 0.9371, 0.4391, 0.9255], ["Be", 0.9524, 0.7666, 0.7456], ["O", 0.3559, 0.6884, 0.6659], ["O", 0.7827, 0.9811, 0.7234], ["O", 0.497, 0.0115, 0.665], ["O", 0.4666, 0.0031, 0.9617], ["O", 0.3569, 0.1942, 0.6677], ["Be", 0.0064, 0.1317, 0.8038], ["Be", 0.5079, 0.8818, 0.7778], ["O", 0.4168, 0.6409, 0.9114], ["O", 0.8128, 0.311, 0.8055], ["O", 0.6977, 0.4855, 0.7908], ["O", 0.6578, 0.3588, 0.9645], ["Be", 0.5139, 0.9143, 0.8355], ["O", 0.8428, 0.7778, 0.7684], ["Be", 0.3867, 0.0274, 0.8021], ["O", 0.1555, 0.1127, 0.7152], ["Be", 0.3424, 0.0256, 0.9475], ["O", 0.5157, 0.8151, 0.8616], ["O", 0.2965, 0.0095, 0.9125], ["O", 0.3082, 0.0772, 0.8253], ["Be", 0.1346, 0.1638, 0.7463], ["O", 0.8914, 0.2779, 0.9145], ["O", 0.3336, 0.6128, 0.7615], ["Be", 0.5003, 0.6605, 0.7597], ["Be", 0.7933, 0.1555, 0.8236], ["Ti", 0.8134, 0.9373, 0.7656], ["O", 0.0051, 0.6545, 0.7511], ["Ti", 0.6291, 0.4481, 0.7453], ["Be", 0.3441, 0.96, 0.6812], ["Ti", 0.0273, 0.4304, 0.8309], ["O", 0.9834, 0.0996, 0.8984], ["O", 0.7866, 0.9044, 0.8631], ["O", 0.8294, 0.6643, 0.665], ["Be", 0.1512, 0.0094, 0.8364], ["Be", 0.6948, 0.3589, 0.8101], ["Be", 0.0328, 0.866, 0.9468], ["Ti", 0.5089, 0.1304, 0.7379], ["O", 0.8329, 0.1287, 0.9635], ["Be", 0.8047, 0.5026, 0.9525], ["O", 0.6622, 0.1469, 0.7115], ["O", 0.9694, 0.3915, 0.7509], ["Be", 0.3059, 0.1502, 0.7032], ["O", 0.3652, 0.1851, 0.9632], ["O", 0.5133, 0.5199, 0.7652], ["O", 0.5159, 0.4848, 0.6684], ["O", 0.6752, 0.6675, 0.8182]]}, "structure_after_r2scan": {"lattice_angstrom": [[9.228, 5.328, 0.0], [-9.228, 5.328, 0.0], [0.0, 0.0, 43.571]], "sites_fractional": [["Si", 0.0015, 0.4999, 0.6306], ["Si", 0.171, 0.8371, 0.6295], ["Si", 0.9952, 0.9977, 0.6306], ["Si", 0.167, 0.3384, 0.6315], ["Si", 0.3372, 0.6701, 0.6286], ["Si", 0.3356, 0.1687, 0.6294], ["Si", 0.5034, 0.4976, 0.6296], ["Si", 0.6657, 0.8336, 0.6279], ["Si", 0.4996, 0.0003, 0.6263], ["Si", 0.6681, 0.3307, 0.6279], ["Si", 0.8351, 0.6663, 0.6285], ["Si", 0.8323, 0.1629, 0.6278], ["C", 0.1681, 0.6678, 0.6153], ["C", 0.3345, 0.0033, 0.6136], ["C", 0.1655, 0.1671, 0.6176], ["C", 0.3367, 0.5005, 0.6156], ["C", 0.5017, 0.8349, 0.6133], ["C", 0.5015, 0.3331, 0.6142], ["C", 0.6664, 0.6666, 0.615], ["C", 0.8333, 0.9977, 0.614], ["C", 0.6683, 0.1662, 0.6133], ["C", 0.8345, 0.4989, 0.615], ["C", 0.0022, 0.8354, 0.6154], ["C", 0.9992, 0.3319, 0.6151], ["Si", 0.1667, 0.6667, 0.5718], ["Si", 0.3332, 0.0007, 0.5709], ["Si", 0.1661, 0.1665, 0.5724], ["Si", 0.3339, 0.4998, 0.5719], ["Si", 0.5002, 0.8334, 0.5706], ["Si", 0.5001, 0.3333, 0.5711], ["Si", 0.6659, 0.6664, 0.5714], ["Si", 0.8335, 0.9993, 0.5709], ["Si", 0.6672, 0.1669, 0.5706], ["Si", 0.8339, 0.4995, 0.5715], ["Si", 0.0008, 0.8341, 0.5717], ["Si", 0.9999, 0.3331, 0.5717], ["C", 0.1667, 0.5, 0.5568], ["C", 0.3333, 0.8333, 0.5568], ["C", 0.1667, 1.0, 0.5568], ["C", 0.3333, 0.3333, 0.5568], ["C", 0.5, 0.6667, 0.5568], ["C", 0.5, 0.1667, 0.5568], ["C", 0.6667, 0.5, 0.5568], ["C", 0.8333, 0.8333, 0.5568], ["C", 0.6667, 1.0, 0.5568], ["C", 0.8333, 0.3333, 0.5568], ["C", 0.0, 0.6667, 0.5568], ["C", 0.0, 0.1667, 0.5568], ["Si", 0.1667, 0.5, 0.5134], ["Si", 0.3333, 0.8333, 0.5134], ["Si", 0.1667, 1.0, 0.5134], ["Si", 0.3333, 0.3333, 0.5134], ["Si", 0.5, 0.6667, 0.5134], ["Si", 0.5, 0.1667, 0.5134], ["Si", 0.6667, 0.5, 0.5134], ["Si", 0.8333, 0.8333, 0.5134], ["Si", 0.6667, 1.0, 0.5134], ["Si", 0.8333, 0.3333, 0.5134], ["Si", 0.0, 0.6667, 0.5134], ["Si", 0.0, 0.1667, 0.5134], ["C", 0.1667, 0.6667, 0.4989], ["C", 0.3333, 0.0, 0.4989], ["C", 0.1667, 0.1667, 0.4989], ["C", 0.3333, 0.5, 0.4989], ["C", 0.5, 0.8333, 0.4989], ["C", 0.5, 0.3333, 0.4989], ["C", 0.6667, 0.6667, 0.4989], ["C", 0.8333, 0.0, 0.4989], ["C", 0.6667, 0.1667, 0.4989], ["C", 0.8333, 0.5, 0.4989], ["C", 0.0, 0.8333, 0.4989], ["C", 0.0, 0.3333, 0.4989], ["Si", 0.1667, 0.6667, 0.4556], ["Si", 0.3333, 0.0, 0.4556], ["Si", 0.1667, 0.1667, 0.4556], ["Si", 0.3333, 0.5, 0.4556], ["Si", 0.5, 0.8333, 0.4556], ["Si", 0.5, 0.3333, 0.4556], ["Si", 0.6667, 0.6667, 0.4556], ["Si", 0.8333, 0.0, 0.4556], ["Si", 0.6667, 0.1667, 0.4556], ["Si", 0.8333, 0.5, 0.4556], ["Si", 0.0, 0.8333, 0.4556], ["Si", 0.0, 0.3333, 0.4556], ["C", 1.0, 0.5, 0.4413], ["C", 0.1667, 0.8333, 0.4413], ["C", 0.0, 0.0, 0.4413], ["C", 0.1667, 0.3333, 0.4413], ["C", 0.3333, 0.6667, 0.4413], ["C", 0.3333, 0.1667, 0.4413], ["C", 0.5, 0.5, 0.4413], ["C", 0.6667, 0.8333, 0.4413], ["C", 0.5, 1.0, 0.4413], ["C", 0.6667, 0.3333, 0.4413], ["C", 0.8333, 0.6667, 0.4413], ["C", 0.8333, 0.1667, 0.4413], ["Si", 1.0, 0.5, 0.3978], ["Si", 0.1667, 0.8333, 0.3978], ["Si", 0.0, 0.0, 0.3978], ["Si", 0.1667, 0.3333, 0.3978], ["Si", 0.3333, 0.6667, 0.3978], ["Si", 0.3333, 0.1667, 0.3978], ["Si", 0.5, 0.5, 0.3978], ["Si", 0.6667, 0.8333, 0.3978], ["Si", 0.5, 1.0, 0.3978], ["Si", 0.6667, 0.3333, 0.3978], ["Si", 0.8333, 0.6667, 0.3978], ["Si", 0.8333, 0.1667, 0.3978], ["C", 0.1667, 0.6667, 0.3833], ["C", 0.3333, 0.0, 0.3833], ["C", 0.1667, 0.1667, 0.3833], ["C", 0.3333, 0.5, 0.3833], ["C", 0.5, 0.8333, 0.3833], ["C", 0.5, 0.3333, 0.3833], ["C", 0.6667, 0.6667, 0.3833], ["C", 0.8333, 0.0, 0.3833], ["C", 0.6667, 0.1667, 0.3833], ["C", 0.8333, 0.5, 0.3833], ["C", 0.0, 0.8333, 0.3833], ["C", 0.0, 0.3333, 0.3833], ["H", 0.1667, 0.6667, 0.3588], ["H", 0.3333, 0.0, 0.3588], ["H", 0.1667, 0.1667, 0.3588], ["H", 0.3333, 0.5, 0.3588], ["H", 0.5, 0.8333, 0.3588], ["H", 0.5, 0.3333, 0.3588], ["H", 0.6667, 0.6667, 0.3588], ["H", 0.8333, 0.0, 0.3588], ["H", 0.6667, 0.1667, 0.3588], ["H", 0.8333, 0.5, 0.3588], ["H", 0.0, 0.8333, 0.3588], ["H", 0.0, 0.3333, 0.3588], ["Si", 0.9923, 0.4965, 0.9994], ["Si", 0.1681, 0.8393, 0.0005], ["Si", 0.9976, 0.9955, 0.9989], ["Si", 0.1663, 0.3366, 0.9996], ["Si", 0.3304, 0.6666, 0.0003], ["Si", 0.3367, 0.1683, 0.0001], ["Si", 0.4997, 0.5006, 0.0002], ["Si", 0.6685, 0.8315, 0.9987], ["Si", 0.4944, 0.9993, 0.9978], ["Si", 0.664, 0.3333, 0.0016], ["Si", 0.8292, 0.6633, 0.002], ["Si", 0.832, 0.1606, 0.0005], ["C", 0.1623, 0.6664, 0.0133], ["C", 0.3333, 0.0015, 0.0155], ["C", 0.1652, 0.1658, 0.0122], ["C", 0.3334, 0.5007, 0.0145], ["C", 0.5012, 0.8342, 0.0124], ["C", 0.4985, 0.3346, 0.0154], ["C", 0.6645, 0.6664, 0.0149], ["C", 0.8331, 0.9962, 0.0145], ["C", 0.6656, 0.1648, 0.013], ["C", 0.831, 0.4987, 0.0158], ["C", 0.9974, 0.8314, 0.0145], ["C", 0.9971, 0.3317, 0.0136], ["Si", 0.1654, 0.6666, 0.0573], ["Si", 0.3336, 0.0003, 0.058], ["Si", 0.1662, 0.1661, 0.057], ["Si", 0.3337, 0.5, 0.0577], ["Si", 0.5006, 0.8338, 0.0569], ["Si", 0.4995, 0.3336, 0.0582], ["Si", 0.6658, 0.6667, 0.058], ["Si", 0.8332, 0.9988, 0.0578], ["Si", 0.6662, 0.1659, 0.0573], ["Si", 0.8331, 0.4998, 0.0584], ["Si", 0.9996, 0.8332, 0.0579], ["Si", 0.9993, 0.3331, 0.0575], ["C", 0.1667, 0.5, 0.0721], ["C", 0.3333, 0.8333, 0.0721], ["C", 0.1667, 1.0, 0.0721], ["C", 0.3333, 0.3333, 0.0721], ["C", 0.5, 0.6667, 0.0721], ["C", 0.5, 0.1667, 0.0721], ["C", 0.6667, 0.5, 0.0721], ["C", 0.8333, 0.8333, 0.0721], ["C", 0.6667, 1.0, 0.0721], ["C", 0.8333, 0.3333, 0.0721], ["C", 0.0, 0.6667, 0.0721], ["C", 0.0, 0.1667, 0.0721], ["Si", 0.1667, 0.5, 0.1156], ["Si", 0.3333, 0.8333, 0.1156], ["Si", 0.1667, 1.0, 0.1156], ["Si", 0.3333, 0.3333, 0.1156], ["Si", 0.5, 0.6667, 0.1156], ["Si", 0.5, 0.1667, 0.1156], ["Si", 0.6667, 0.5, 0.1156], ["Si", 0.8333, 0.8333, 0.1156], ["Si", 0.6667, 1.0, 0.1156], ["Si", 0.8333, 0.3333, 0.1156], ["Si", 0.0, 0.6667, 0.1156], ["Si", 0.0, 0.1667, 0.1156], ["C", 0.1667, 0.6667, 0.1301], ["C", 0.3333, 0.0, 0.1301], ["C", 0.1667, 0.1667, 0.1301], ["C", 0.3333, 0.5, 0.1301], ["C", 0.5, 0.8333, 0.1301], ["C", 0.5, 0.3333, 0.1301], ["C", 0.6667, 0.6667, 0.1301], ["C", 0.8333, 0.0, 0.1301], ["C", 0.6667, 0.1667, 0.1301], ["C", 0.8333, 0.5, 0.1301], ["C", 0.0, 0.8333, 0.1301], ["C", 0.0, 0.3333, 0.1301], ["Si", 0.1667, 0.6667, 0.1734], ["Si", 0.3333, 0.0, 0.1734], ["Si", 0.1667, 0.1667, 0.1734], ["Si", 0.3333, 0.5, 0.1734], ["Si", 0.5, 0.8333, 0.1734], ["Si", 0.5, 0.3333, 0.1734], ["Si", 0.6667, 0.6667, 0.1734], ["Si", 0.8333, 0.0, 0.1734], ["Si", 0.6667, 0.1667, 0.1734], ["Si", 0.8333, 0.5, 0.1734], ["Si", 0.0, 0.8333, 0.1734], ["Si", 0.0, 0.3333, 0.1734], ["C", 1.0, 0.5, 0.1877], ["C", 0.1667, 0.8333, 0.1877], ["C", 0.0, 0.0, 0.1877], ["C", 0.1667, 0.3333, 0.1877], ["C", 0.3333, 0.6667, 0.1877], ["C", 0.3333, 0.1667, 0.1877], ["C", 0.5, 0.5, 0.1877], ["C", 0.6667, 0.8333, 0.1877], ["C", 0.5, 1.0, 0.1877], ["C", 0.6667, 0.3333, 0.1877], ["C", 0.8333, 0.6667, 0.1877], ["C", 0.8333, 0.1667, 0.1877], ["Si", 1.0, 0.5, 0.2311], ["Si", 0.1667, 0.8333, 0.2311], ["Si", 0.0, 0.0, 0.2311], ["Si", 0.1667, 0.3333, 0.2311], ["Si", 0.3333, 0.6667, 0.2311], ["Si", 0.3333, 0.1667, 0.2311], ["Si", 0.5, 0.5, 0.2311], ["Si", 0.6667, 0.8333, 0.2311], ["Si", 0.5, 1.0, 0.2311], ["Si", 0.6667, 0.3333, 0.2311], ["Si", 0.8333, 0.6667, 0.2311], ["Si", 0.8333, 0.1667, 0.2311], ["C", 0.1667, 0.6667, 0.2456], ["C", 0.3333, 0.0, 0.2456], ["C", 0.1667, 0.1667, 0.2456], ["C", 0.3333, 0.5, 0.2456], ["C", 0.5, 0.8333, 0.2456], ["C", 0.5, 0.3333, 0.2456], ["C", 0.6667, 0.6667, 0.2456], ["C", 0.8333, 0.0, 0.2456], ["C", 0.6667, 0.1667, 0.2456], ["C", 0.8333, 0.5, 0.2456], ["C", 0.0, 0.8333, 0.2456], ["C", 0.0, 0.3333, 0.2456], ["H", 0.1667, 0.6667, 0.2702], ["H", 0.3333, 0.0, 0.2702], ["H", 0.1667, 0.1667, 0.2702], ["H", 0.3333, 0.5, 0.2702], ["H", 0.5, 0.8333, 0.2702], ["H", 0.5, 0.3333, 0.2702], ["H", 0.6667, 0.6667, 0.2702], ["H", 0.8333, 0.0, 0.2702], ["H", 0.6667, 0.1667, 0.2702], ["H", 0.8333, 0.5, 0.2702], ["H", 0.0, 0.8333, 0.2702], ["H", 0.0, 0.3333, 0.2702], ["O", 0.8211, 0.4839, 0.9159], ["Be", 0.9566, 0.018, 0.8636], ["O", 0.1779, 0.544, 0.7156], ["O", 0.694, 0.8228, 0.9603], ["O", 0.9673, 0.8197, 0.714], ["O", 0.9836, 0.9703, 0.96], ["Ti", 0.8382, 0.0076, 0.9351], ["O", 0.814, 0.6473, 0.9639], ["Ti", 0.0579, 0.2905, 0.8896], ["O", 0.7064, 0.5803, 0.7159], ["O", 0.3148, 0.6564, 0.9632], ["O", 0.7994, 0.1293, 0.6651], ["Be", 0.0465, 0.5363, 0.7329], ["O", 0.6544, 0.2193, 0.8903], ["Be", 0.6715, 0.0122, 0.727], ["O", 0.2569, 0.3635, 0.9069], ["O", 0.5906, 0.2676, 0.8339], ["Be", 0.4125, 0.7329, 0.8866], ["O", 0.8411, 0.6522, 0.8661], ["Be", 0.6797, 0.9405, 0.8712], ["Be", 0.8187, 0.6619, 0.7974], ["Ti", 0.1569, 0.4279, 0.7697], ["O", 0.7065, 0.0004, 0.9063], ["Be", 0.5184, 0.3239, 0.6788], ["O", 0.0003, 0.7786, 0.9159], ["Be", 0.8387, 0.3212, 0.7684], ["O", 0.6901, 0.6503, 0.9113], ["Be", 0.1468, 0.5777, 0.877], ["Be", 0.8476, 0.6917, 0.697], ["Be", 0.039, 0.9679, 0.6982], ["O", 0.6598, 0.058, 0.8456], ["Be", 0.5043, 0.742, 0.6815], ["Be", 0.6764, 0.6632, 0.9473], ["O", 0.0311, 0.059, 0.7702], ["O", 0.4525, 0.1264, 0.7749], ["Be", 0.5691, 0.5711, 0.698], ["O", 0.1687, 0.3642, 0.6681], ["Ti", 0.1793, 0.8474, 0.8941], ["O", 0.4266, 0.3581, 0.8085], ["O", 0.8362, 0.051, 0.8], ["O", 0.1056, 0.5036, 0.9118], ["Be", 0.129, 0.4719, 0.6821], ["O", 0.4906, 0.6511, 0.7115], ["O", 0.06, 0.0633, 0.8355], ["Ti", 0.4683, 0.4817, 0.9012], ["O", 0.5385, 0.9567, 0.7482], ["O", 0.245, 0.3156, 0.7561], ["Be", 0.4352, 0.2325, 0.823], ["O", 0.3565, 0.0227, 0.712], ["O", 0.1776, 0.4565, 0.8604], ["Be", 0.8433, 0.6451, 0.9031], ["O", 0.1117, 0.8585, 0.8565], ["O", 0.5141, 0.5189, 0.8633], ["Be", 0.9849, 0.6859, 0.8454], ["Be", 0.6673, 0.3544, 0.905], ["O", 0.6155, 0.8011, 0.7745], ["O", 0.9659, 0.685, 0.8099], ["Be", 0.3342, 0.6012, 0.7253], ["O", 0.6488, 0.301, 0.6658], ["O", 0.9327, 0.2357, 0.8529], ["O", 0.0129, 0.4985, 0.6675], ["Be", 0.6235, 0.1792, 0.8567], ["O", 0.4941, 0.3004, 0.718], ["Be", 0.7453, 0.1625, 0.9042], ["O", 0.6612, 0.8398, 0.6672], ["Be", 0.378, 0.3708, 0.7765], ["O", 0.1175, 0.552, 0.7972], ["O", 0.1974, 0.866, 0.6662], ["O", 0.4468, 0.9022, 0.8059], ["O", 0.9526, 0.4836, 0.9622], ["Ti", 0.6986, 0.692, 0.8585], ["O", 0.1732, 0.8761, 0.9636], ["Be", 0.5793, 0.5003, 0.8019], ["O", 0.1699, 0.3585, 0.9626], ["O", 0.02, 0.5602, 0.8555], ["Ti", 0.255, 0.5125, 0.9351], ["Be", 0.5072, 0.3322, 0.9503], ["Be", 0.6617, 0.1531, 0.6763], ["Be", 0.0401, 0.6366, 0.7869], ["Be", 0.8124, 0.993, 0.6807], ["O", 0.0919, 0.3054, 0.8028], ["O", 0.27, 0.7384, 0.8852], ["O", 0.9601, 0.9904, 0.6688], ["O", 0.7133, 0.3167, 0.7496], ["O", 0.5268, 0.3521, 0.9145], ["O", 0.5166, 0.5033, 0.9617], ["Be", 0.9453, 0.4345, 0.9257], ["Be", 0.9614, 0.7565, 0.7455], ["O", 0.3611, 0.6872, 0.6656], ["O", 0.7938, 0.9754, 0.7245], ["O", 0.4999, 0.0078, 0.6643], ["O", 0.4713, 0.0011, 0.9614], ["O", 0.361, 0.1897, 0.6674], ["Be", 0.017, 0.1203, 0.8039], ["Be", 0.5193, 0.8734, 0.7777], ["O", 0.425, 0.6334, 0.9112], ["O", 0.8235, 0.3003, 0.8048], ["O", 0.71, 0.4751, 0.7903], ["O", 0.6618, 0.3557, 0.9641], ["Be", 0.5242, 0.9059, 0.8354], ["O", 0.8522, 0.7669, 0.7683], ["Be", 0.3978, 0.0189, 0.8018], ["O", 0.1608, 0.1027, 0.7145], ["Be", 0.3472, 0.0231, 0.9474], ["O", 0.5255, 0.8063, 0.8614], ["O", 0.3037, 0.0046, 0.912], ["O", 0.3199, 0.0682, 0.8252], ["Be", 0.1441, 0.1535, 0.7461], ["O", 0.901, 0.2736, 0.9138], ["O", 0.3442, 0.6012, 0.7612], ["Be", 0.5104, 0.6501, 0.761], ["Be", 0.8046, 0.1465, 0.8234], ["Ti", 0.8247, 0.9282, 0.7657], ["O", 0.0138, 0.6441, 0.7514], ["Ti", 0.6395, 0.4364, 0.7446], ["Be", 0.3473, 0.9512, 0.6804], ["Ti", 0.0405, 0.4204, 0.8312], ["O", 0.9895, 0.0909, 0.8984], ["O", 0.7962, 0.8957, 0.8624], ["O", 0.8311, 0.6634, 0.6646], ["Be", 0.1633, 0.0002, 0.8367], ["Be", 0.7077, 0.3497, 0.8098], ["Be", 0.0371, 0.8623, 0.9466], ["Ti", 0.5156, 0.1192, 0.737], ["O", 0.8331, 0.1262, 0.963], ["Be", 0.8101, 0.4982, 0.9524], ["O", 0.6656, 0.1331, 0.7107], ["O", 0.9818, 0.3812, 0.7505], ["Be", 0.3097, 0.1393, 0.7021], ["O", 0.368, 0.1815, 0.9627], ["O", 0.525, 0.5108, 0.765], ["O", 0.521, 0.4789, 0.6681], ["O", 0.6857, 0.6558, 0.818]]}, "definitions": "The barrier for holes is the channel's valence edge less the insulator's, and that for electrons is the insulator's conduction edge less the channel's. By our own rule, the glass's valence edge passes over one filled level for every 20 anions, which in oxides usually puts it 0.2 to 0.7 eV under the highest, and with nitrogen can put it further. Its conduction edge passes over up to as many empty levels that are spread over fewer than ten atoms.", "run_times": ["r²SCAN and HSE06 on the channel's crystal (8 atoms): 8 s on 16 vCPUs (Intel Xeon).", "melt, quench and vibrations of the glass with PET-MAD, 6 runs (132 atoms): 2,782 to 10,249 s each on 4 vCPUs (AMD EPYC).", "r²SCAN relaxation of the glass in the DFT code, 6 runs (132 atoms): 163 to 365 s each on 16 vCPUs (AMD EPYC, Intel Xeon).", "levels of the glass in the DFT code, once with HSE06 and twice with dielectric-dependent PBE0, 6 runs (132 atoms): 193 to 381 s each on 16 vCPUs (AMD EPYC).", "melt and quench of the insulator on the channel with PET-MAD, 10 runs (301 atoms): 972 to 2,276 s each on 16 vCPUs (AMD EPYC).", "r²SCAN relaxation of the stack in the DFT code, 10 runs (397 atoms): 148 to 316 s each on 16 vCPUs (AMD EPYC, Intel Xeon)."]}